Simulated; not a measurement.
{"formula": "BaFe2As2", "space_group": "I4/mmm", "property": "magnetocrystalline anisotropy and orbital moments", "method": {"name": "r²SCAN with spin–orbit coupling, in the projected form, by second variation, summed by tetrahedra", "program": "dft", "known_error": "On 20 ferromagnetic metals in our tests, given their measured structures and orders, it had the measured easy direction for 16 and the anisotropy constant within a factor of two for 10, but another order can reverse its sign. r²SCAN has no unique form for spins that can tilt. On 60 random magnets with small cells, in the DFT code but with smearing, older PAW data and coarser k-meshes, the spin–orbit part in its multicollinear form, which we trust less, differed from the projected form's by a median of 21%, and had the other sign for 6. In the projected form, second variation came within 10% of self-consistent runs for 56 of the 58 of those that had both."}, "notes": ["In the calculated order, spins are opposed in half of the Fe–Fe pairs at 2.86 Å and in all at 4.04 Å. The real crystal's pattern can be another.", "The anisotropy is for 0 K, and includes the dipolar energy. We haven't tested the orbital moments against measurements.", "The remaining notes are on the crystal's structure and ground state.", "In square sheets of Fe in tetrahedra, r²SCAN gives moments that are too large, and often a gap. Real crystals with such sheets are mostly metals, with smaller moments or, as in FeSe and LiFeAs, no magnetic order.", "r²SCAN can give a metal moments that are too large, or that the real one lacks, and can choose the wrong order."], "caution": "The crystal's structure or ground state is in some doubt; see the notes after the results.", "values": {"anisotropy_constant_MJ_per_m3": 0.28, "anisotropy_energy_meV_per_magnetic_atom": 0.094, "easy_axis": "[1 −1 0]", "hard_axis": "[110]", "direction_is_clear_of_the_k_point_error": true, "orbital_moments_μB": {"spins along [1 −1 0]": {"Fe": 0.07}, "spins along c": {"Fe": 0.068}}}, "structure": {"cell": {"a": 4.038, "c": 13.198}, "sites": [["Ba", "2a", 0, 0, 0], ["Fe", "4d", 0, 0.5, 0.25], ["As", "4e", 0, 0, 0.3546]], "relaxed_in": "r²SCAN", "starting_structure": "a measured one from the Crystallography Open Database"}, "measured": ["The measured direction of the moments is in the basal plane, along the orthorhombic phase's longer in-plane axis, at 5 K, by neutron diffraction, on a powder (Huang et al., arXiv:0806.2776, 2008).", "A measured direction is that of the real order, which may not be the calculated one, and can change with temperature."], "ground_state": {"method": "r²SCAN", "program": "dft", "energy_above_hull_meV_per_atom": 0, "magnetic_order": "antiferromagnetic"}, "notes_on_the_results": {"notes": ["Spin–orbit coupling is added to the collinear state by second variation. In r²SCAN the spin moments within atomic spheres are Fe ±2.92 μB.", "The easiest direction is [1 −1 0]. Spins along c cost 0.094 meV per magnetic atom more, and along [110], the hardest, 0.142. The barrier between the first two is K = 0.281 MJ/m³, to within about 0.002 from the k-points and how they are summed. The order has less symmetry than the crystal, and this is for the domain whose spins are reversed by the shortest step along [1 −1 1] and kept by that along [111].", "In meV per magnetic atom, the energy along c less that along [1 −1 0] is made of +0.050 from spin–orbit coupling in second variation with smearing, +0.001 from removing the smearing and +0.043 from the dipolar fields between the atoms (without a sample's shape). Half the change in each element's spin–orbit energy is Ba +0.014, Fe −0.043, As +0.076. That splits what two elements cause together equally between them, and would add up to the first part if second order were exact.", "Orbital moments are means over a site's atoms, projected on orthogonalised (Löwdin) atomic orbitals, in second variation, and positive where parallel to the atom's spin.", "The dipolar part is summed over the spin density of the run without spin–orbit coupling. It leaves out each atom's field on itself, taking an atom to be all the points that lie nearest to it. With touching spheres as the atoms, it would be +0.041 meV per magnetic atom, in place of +0.043.", "In its projected form, r²SCAN sees the spin density only along the direction that is being tested, so a tilt of the spins away from that direction has no exchange field.", "The finest k-mesh has 2,048 points. The directions' energies are summed on it by tetrahedra, which have no smearing but converge more slowly with the k-mesh. The density, the spin and orbital moments and the elements' shares have a Gaussian smearing of 0.1 eV. The PAW data and the cutoff, of 561 eV, are the defaults of the DFT code.", "The remaining notes are on the crystal's structure and ground state.", "Its volume ends 5% larger than in the measured structure from which it began, which is beyond the usual error.", "In its magnetic order, a distortion strains the crystal by up to 2.2%, which is averaged out in the structure that is given."]}, "run_times": {"this_property": ["r²SCAN single point (10 atoms, 256 k-points, spin-polarised): 53 s on 8 vCPUs (Intel Xeon).", "NumPy and SciPy, dipolar sum over the spin density: 7 s on 8 vCPUs (Intel Xeon).", "r²SCAN single point with force-theorem magnetic anisotropy, continued from the converged state, 2 runs (10 atoms, 256 k-points, spin-polarised): 6.0 min and 12 min (2,048-point k-mesh for the non-self-consistent bands) on 8 vCPUs (Intel Xeon).", "Together these used 2.5 vCPU-hours."]}}